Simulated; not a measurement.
{"material": "amorphous Si₈₇Al₁₃ oxynitride with 22% N", "family": "silicate glasses and oxynitrides", "design": {"base": "Si", "second": "Al", "second_percent": 13, "third": null, "third_percent": 0, "fourth": null, "fourth_percent": 0, "nitrogen": 22}, "nominal_atomic_percent": {"Al": 4.74, "N": 13.98, "O": 49.57, "Si": 31.71}, "method": "One cell of this glass, which learned potentials quenched from the melt and DFT then relaxed. One cell's values scatter about the glass's. Springs kept the hot anions from pairing. So fast a quench leaves more disorder than a real glass has, and the composition may really crystallise or unmix. VASP then calculated the cells in r²SCAN+rVV10 at one k-point, without spin. A cell counts as relaxed if no force is over 0.15 eV/Å. A learned potential proposes how the ions follow a strain or a field, and directions in which it slides are pinned. That can leave one cell's modulus a fifth too high. The moduli are Voigt's averages, an upper bound. Neighbours are counted within 1.32 times the cation's usual distance to its three nearest anions, and their means are over the cations. The mean bond length averages each kind of bond's median. The formation energy is from the elements' crystals and molecules, whose runs had their own cutoff and k-meshes, with no correction. The electrons' responses are plain r²SCAN's. The spectrum is of independent electrons on a finer mesh, with the empty bands raised by HSE06's shift. Tauc's line is fitted where α is 30,000 to 200,000 per cm, and no gap is given where it ends well below the cells' lowest transitions. The index is at 633 nm, from ε∞ in a finite field, with that spectrum's dispersion.", "check_against_measurements": {"summary": "Against measurements on dense films and bulk glasses of oxides and oxynitrides, this method's mean error, and its root-mean-square error in a change, were: density 1% low and 5% (45 cases); Young's modulus 18% low and 21% (29 cases); index 1% high and 3% (34 cases); dielectric constant κ 3% low and 37% (76 cases); Tauc gap 13% low and 23% (31 cases, and 1 with no value). Over amorphous materials of all sorts, they were 1% high and 2% for 50 bond lengths, and 1% high and 13% for 53 coordination numbers. No formation energy or thermal conductivity was compared.", "properties": {"density": {"bar": "met", "least_change_taken_as_resolved": "12%"}, "Young's modulus": {"bar": "missed, with an error in a change of 21% (23% among films), against a bar of 11% and 64% for predicting no change", "least_change_taken_as_resolved": "26%"}, "refractive index": {"bar": "missed, with an error in a change of 4.1% among films, against a bar of 3.5% and 19% for predicting no change", "least_change_taken_as_resolved": "7%"}, "dielectric constant κ": {"bar": "missed, with an error in a change of 37% (45% among films), against a bar of 15% and 90% for predicting no change", "least_change_taken_as_resolved": "57%"}, "Tauc gap": {"bar": "missed, with an error in a change of 23%, against a bar of 9% and 39% for predicting no change", "least_change_taken_as_resolved": "26%"}, "mean bond length": {"bar": "missed, with an error in a change of 2.7% among films, against a bar of 2% and 22% for predicting no change", "least_change_taken_as_resolved": "4%"}, "mean coordination number": {"bar": "missed, with an error in a change of 13% (15% among films), against a bar of 10% and 69% for predicting no change", "least_change_taken_as_resolved": "17%"}}}, "atoms_in_the_cell": {"Al": 5, "N": 15, "O": 51, "Si": 33}, "density_g_per_cm3": 2.586, "youngs_modulus_gpa": 129.419, "mean_coordination": 3.947, "mean_bond_length_angstrom": 1.665, "formation_energy_ev_per_atom": -2.465, "static_dielectric_constant": 5.378, "refractive_index": 1.641, "tauc_gap_ev": 4.299, "bulk_modulus_gpa": 87.393, "shear_modulus_gpa": 51.636, "electronic_dielectric_constant": 2.646, "hse06_gap_between_levels_at_gamma_ev": 4.492, "failures": [], "structure_from_the_learned_potential": {"cubic_cell_side_angstrom": 11.031, "positions_angstrom": {"Al": [[0.399, 10.98, 2.762], [6.32, 9.262, 5.858], [2.273, 4.261, 2.866], [1.435, 0.699, 5.66], [10.712, 0.838, 8.07]], "N": [[1.365, 0.642, 1.231], [0.569, 6.407, 9.239], [9.493, 2.127, 7.583], [5.015, 4.363, 3.51], [5.523, 3.376, 0.813], [7.773, 3.112, 9.991], [8.813, 2.392, 4.455], [4.984, 4.798, 6.331], [2.364, 4.121, 4.684], [9.425, 4.828, 8.212], [0.759, 7.444, 1.116], [0.394, 2.265, 5.646], [5.428, 7.746, 6.54], [5.408, 10.356, 4.727], [3.239, 0.709, 6.156]], "O": [[2.209, 8.04, 3.323], [4.976, 2.232, 7.495], [8.57, 0.654, 10.38], [8.186, 9.121, 10.249], [7.471, 0.132, 3.301], [6.888, 5.863, 2.017], [3.683, 0.38, 8.935], [0.982, 3.351, 1.877], [10.072, 2.602, 0.279], [3.629, 6.444, 4.826], [8.671, 7.454, 8.392], [10.681, 5.16, 0.444], [5.065, 10.3, 2.133], [9.453, 0.264, 5.732], [5.144, 10.046, 7.164], [3.659, 8.037, 1.227], [6.231, 6.56, 4.505], [2.496, 2.478, 8.095], [0.716, 1.12, 9.596], [10.674, 9.492, 2.361], [10.439, 7.275, 3.712], [0.77, 11.025, 7.113], [8.979, 7.541, 1.594], [0.883, 4.725, 6.967], [7.529, 6.636, 10.65], [2.477, 2.623, 10.785], [3.139, 9.044, 5.572], [4.705, 9.835, 10.727], [7.305, 5.898, 6.893], [7.834, 4.758, 4.168], [10.601, 4.526, 4.67], [9.507, 4.096, 2.402], [9.538, 10.383, 8.258], [10.032, 0.954, 2.647], [2.058, 9.903, 10.322], [1.25, 7.182, 5.586], [3.601, 8.68, 8.669], [7.933, 2.002, 1.636], [2.564, 5.71, 2.008], [7.914, 9.303, 6.406], [6.119, 8.182, 9.05], [9.737, 6.541, 6.152], [7.205, 3.423, 7.36], [0.558, 3.697, 9.324], [10.594, 10.127, 10.651], [10.449, 8.955, 5.909], [5.449, 4.218, 9.112], [3.235, 2.793, 2.222], [1.423, 0.012, 4.098], [5.385, 1.665, 3.082], [6.339, 8.278, 1.243]], "Si": [[10.723, 7.486, 5.302], [0.138, 4.994, 8.401], [6.488, 5.338, 3.486], [0.945, 10.937, 10.804], [4.957, 3.037, 2.334], [8.528, 3.334, 8.296], [3.511, 9.974, 9.655], [8.558, 1.326, 3.052], [1.626, 2.545, 9.42], [6.198, 3.615, 10.417], [8.793, 6.179, 7.39], [9.182, 10.29, 9.9], [10.444, 7.958, 2.225], [7.465, 7.112, 1.185], [9.752, 1.867, 5.828], [5.956, 6.255, 6.094], [2.049, 2.147, 1.239], [2.6, 7.698, 4.864], [4.928, 9.072, 1.108], [0.849, 3.888, 5.555], [5.827, 0.106, 3.302], [8.532, 2.071, 0.133], [10.523, 3.801, 1.239], [3.922, 4.823, 4.927], [0.391, 6.431, 10.834], [5.018, 8.531, 7.922], [3.622, 1.372, 7.636], [7.596, 7.802, 9.524], [4.077, 10.362, 5.773], [9.364, 9.924, 6.555], [9.222, 3.978, 3.992], [5.622, 3.701, 7.521], [2.352, 7.311, 1.891]]}}, "structure_relaxed_by_dft": {"cubic_cell_side_angstrom": 11.026, "positions_angstrom": {"Al": [[0.402, 10.978, 2.77], [6.311, 9.261, 5.864], [2.269, 4.26, 2.86], [1.429, 0.688, 5.667], [10.705, 0.827, 8.082]], "N": [[1.368, 0.642, 1.239], [0.583, 6.396, 9.22], [9.488, 2.113, 7.586], [5.017, 4.367, 3.506], [5.51, 3.387, 0.81], [7.767, 3.117, 9.988], [8.812, 2.403, 4.454], [4.985, 4.795, 6.326], [2.369, 4.109, 4.677], [9.421, 4.821, 8.189], [0.771, 7.433, 1.113], [0.391, 2.256, 5.634], [5.412, 7.745, 6.541], [5.407, 10.361, 4.732], [3.231, 0.714, 6.164]], "O": [[2.207, 8.037, 3.323], [4.979, 2.232, 7.513], [8.553, 0.659, 10.372], [8.169, 9.117, 10.246], [7.475, 0.13, 3.303], [6.908, 5.856, 2.022], [3.67, 0.382, 8.942], [0.977, 3.353, 1.873], [10.067, 2.599, 0.276], [3.627, 6.443, 4.832], [8.675, 7.45, 8.387], [10.678, 5.162, 0.436], [5.079, 10.291, 2.138], [9.44, 0.265, 5.725], [5.147, 10.041, 7.164], [3.674, 8.031, 1.232], [6.22, 6.569, 4.502], [2.491, 2.481, 8.093], [0.717, 1.115, 9.596], [10.691, 9.49, 2.347], [10.431, 7.275, 3.707], [0.753, 11.009, 7.112], [8.994, 7.538, 1.574], [0.888, 4.711, 6.957], [7.535, 6.616, 10.64], [2.464, 2.637, 10.784], [3.134, 9.044, 5.573], [4.707, 9.832, 10.724], [7.295, 5.902, 6.889], [7.84, 4.776, 4.183], [10.607, 4.526, 4.66], [9.497, 4.109, 2.395], [9.525, 10.378, 8.26], [10.033, 0.954, 2.655], [2.056, 9.895, 10.334], [1.246, 7.18, 5.584], [3.592, 8.674, 8.669], [7.93, 2.006, 1.641], [2.571, 5.707, 2.009], [7.905, 9.304, 6.412], [6.109, 8.158, 9.054], [9.732, 6.536, 6.145], [7.208, 3.42, 7.349], [0.539, 3.685, 9.309], [10.579, 10.129, 10.651], [10.434, 8.951, 5.898], [5.455, 4.24, 9.099], [3.232, 2.795, 2.221], [1.426, 0.006, 4.105], [5.382, 1.665, 3.082], [6.354, 8.269, 1.241]], "Si": [[10.716, 7.482, 5.297], [0.136, 4.986, 8.385], [6.49, 5.341, 3.489], [0.941, 10.929, 10.813], [4.958, 3.04, 2.334], [8.528, 3.328, 8.292], [3.506, 9.968, 9.657], [8.557, 1.33, 3.058], [1.618, 2.547, 9.417], [6.188, 3.624, 10.41], [8.787, 6.174, 7.381], [9.165, 10.286, 9.902], [10.454, 7.952, 2.215], [7.477, 7.1, 1.179], [9.745, 1.868, 5.827], [5.945, 6.259, 6.094], [2.049, 2.149, 1.243], [2.597, 7.698, 4.864], [4.943, 9.066, 1.109], [0.857, 3.876, 5.544], [5.831, 0.108, 3.308], [8.52, 2.076, 0.133], [10.515, 3.804, 1.233], [3.922, 4.822, 4.924], [0.403, 6.427, 10.816], [5.013, 8.528, 7.925], [3.621, 1.376, 7.642], [7.593, 7.791, 9.518], [4.07, 10.368, 5.769], [9.358, 9.924, 6.555], [9.222, 3.988, 3.987], [5.626, 3.702, 7.514], [2.361, 7.31, 1.89]]}}, "run_times": ["melt and quench on the learned potential PET-MAD-S 1.6 (with VASP's single points, to correct its pressure), 6 runs (96 to 104 atoms): 5,469 to 7,789 s each on 4 vCPUs (AMD EPYC).", "r²SCAN+rVV10 relaxation in VASP, 6 runs (96 to 104 atoms): 220 to 524 s each on 16 vCPUs (AMD EPYC, Intel Xeon).", "r²SCAN response to a field in VASP, 4 runs (96 to 104 atoms): 1,194 to 2,447 s each on 16 vCPUs (AMD EPYC, Intel Xeon).", "r²SCAN+rVV10 force constants in VASP, 4 runs (96 to 104 atoms): 389 to 604 s each on 16 vCPUs (AMD EPYC, Intel Xeon).", "r²SCAN+rVV10 elastic constants in VASP, 6 runs (96 to 104 atoms): 537 to 1,073 s each on 16 vCPUs (AMD EPYC, Intel Xeon).", "HSE06 levels in VASP, 4 runs (96 to 104 atoms): 106 to 133 s each on 16 vCPUs (AMD EPYC).", "r²SCAN optical spectrum in VASP, 4 runs (96 to 104 atoms): 468 to 607 s each on 16 vCPUs (AMD EPYC, Intel Xeon).", "r²SCAN response to a field in VASP (again, by damped steps, as the Born charges had missed their sum rule), 2 runs (96 to 104 atoms): 1,887 to 3,807 s each on 16 vCPUs (AMD EPYC)."]}